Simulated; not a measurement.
{"material": "amorphous TiO₂ on Ge₇Sn", "family": "amorphous insulators on silicon, germanium and other cubic channels", "design": {"channel": "Ge7Sn", "host": "Ti", "guest": null, "share": 0.3, "nitrogen": 0}, "what": "one periodic stack of amorphous TiO₂ and Ge₇Sn(001), with two interfaces", "formula": "Sn12Ti44Ge76O104", "method": "A stack is periodic, with two abrupt interfaces on Ge₇Sn(001), and has no native oxide, interlayer, hydrogen or fixed charge. The insulator has just enough extra anions to take the electrons of the faces' cut bonds. The channel is an unstrained, ordered cell of eight atoms, and not a random alloy. The insulator was melted and quenched between the faces by the learned potential PET-MAD, with every mass set to 25 u, under restraints that keep the channel whole, its back bonds free of anions, the anions apart and the film unpolarised. Then r²SCAN relaxed it for up to about eight steps at one k-point, with the channel's inner planes held, and lined up the two sides by the potentials at their atoms. The insulator's edges are medians over 6 cells of the glass alone, which PET-MAD quenched and r²SCAN relaxed. They are from PBE0 with 1/ε∞ of exact exchange, in one snapshot of PET-MAD's zero-point and 300 K vibrations. The channel's edges are HSE06's at r²SCAN's lattice, with the valence edge raised as spin–orbit coupling raises r²SCAN's. The code is our DFT code, but for the channel's lattice and spin–orbit shift and the glass's ε∞, which are VASP's.", "check_against_measurements": {"summary": "This method failed its check, against internal photoemission from one group on 12 channels and photoemission from seven groups on silicon. Between channels, a change in the insulator's conduction edge over the channel's valence edge was 0.68 eV off (root mean square), where 0.5 was allowed and predicting no change gives 0.70. A change of insulator was 0.69 eV off for electrons, against 0.64, and 0.87 for holes, against 0.92. Without silica, both were about twice as far off as predicting no change. Against internal photoemission, the conduction edges of insulators other than silica lay 0.5 eV too low on silicon, on average, and 0.5 eV too high on germanium. Barriers for holes were 0.7 eV too high on average, and Al₂O₃'s and HfO₂'s on silicon 0.9 to 2.3 eV too high. Nine of the alloy channels weren't compared, SiGe among them. The channel's gap, which the barrier for electrons subtracts, is unchecked, as are the density, the permittivity and the bonds.", "properties": {}}, "caveats": ["The potential feels no long-range field, and it sets where the ions near the interface end up, and so the interface's dipole. Melting eight pairs again in r²SCAN moved their mean barriers by up to 0.7 eV, and the standard errors leave that out.", "A stack has a gap if r²SCAN gives it over 0.3 eV at its one k-point. The others are averaged in, and the mean is unsound if they are the majority.", "By our own rule, a cell is partly crystallised if its cations' strongest Bragg peak is over half a perfect crystal's. Glassy ones have 0.15 to 0.4 of it, and some lie between.", "The hybrid's gaps of these glasses can miss those of real films by about 2 eV either way. Silica's is 9.9 eV against a measured 8.9 (Afanas'ev and Stesmans, 2000)."], "caution": "Some of these results are doubtful; see the notes after them.", "this_stack": {"electron_barrier_ev": 1.15, "hole_barrier_ev": 3.49, "r2scan_gap_at_one_k_point_ev": 0.542}, "mean_of_all_stacks": {"electron_barrier_ev": 1.301, "hole_barrier_ev": 3.34, "percent_with_a_gap": 90.0}, "partly_crystallised": false, "strongest_bragg_peak_of_the_cations": 0.219, "mean_atom_of_the_channel_faces": {"bonds_to_insulator_anions": 2.062, "bonds_to_insulator_cations": 0.062, "bonds_along_the_face": 0.0, "share_with_under_four_bonds": 0.125}, "largest_force_left_ev_angstrom": 0.144, "quench_ps": 14.7, "structure_from_learned_potential": {"lattice_angstrom": [[11.592, 0.0, 0.0], [0.0, 11.592, 0.0], [0.0, 0.0, 32.033]], "sites_fractional": [["Ge", 0.0002, 0.0423, 0.4726], ["Ge", 0.2409, 0.2843, 0.4559], ["Ge", 0.9584, 0.4034, 0.4674], ["Ge", 0.2253, 0.7529, 0.4622], ["Ge", 0.5257, 0.0345, 0.451], ["Ge", 0.7164, 0.2457, 0.4473], ["Ge", 0.5463, 0.5097, 0.454], ["Ge", 0.6978, 0.7525, 0.4723], ["Ge", 0.1064, 0.3902, 0.4059], ["Sn", 0.3595, 0.1328, 0.4098], ["Ge", 0.116, 0.8922, 0.4129], ["Sn", 0.3676, 0.6144, 0.4181], ["Ge", 0.6212, 0.378, 0.4], ["Sn", 0.8789, 0.1266, 0.4096], ["Ge", 0.6218, 0.8747, 0.4111], ["Sn", 0.9055, 0.5987, 0.4205], ["Ge", 0.005, 0.2533, 0.361], ["Ge", 0.2432, 0.9923, 0.3625], ["Ge", 0.0054, 0.7538, 0.3667], ["Ge", 0.2481, 0.497, 0.3627], ["Ge", 0.4952, 0.2513, 0.3607], ["Ge", 0.7488, 0.9923, 0.3639], ["Ge", 0.4951, 0.748, 0.3659], ["Ge", 0.7559, 0.5044, 0.3631], ["Ge", 0.125, 0.125, 0.3181], ["Ge", 0.375, 0.375, 0.3181], ["Ge", 0.125, 0.625, 0.3181], ["Ge", 0.375, 0.875, 0.3181], ["Ge", 0.625, 0.125, 0.3181], ["Ge", 0.875, 0.375, 0.3181], ["Ge", 0.625, 0.625, 0.3181], ["Ge", 0.875, 0.875, 0.3181], ["Ge", 0.0041, 0.9959, 0.2744], ["Ge", 0.2459, 0.2541, 0.2744], ["Ge", 0.0041, 0.4959, 0.2744], ["Ge", 0.2459, 0.7541, 0.2744], ["Ge", 0.5041, 0.9959, 0.2744], ["Ge", 0.7459, 0.2541, 0.2744], ["Ge", 0.5041, 0.4959, 0.2744], ["Ge", 0.7459, 0.7541, 0.2744], ["Ge", 0.125, 0.375, 0.2277], ["Sn", 0.375, 0.125, 0.2277], ["Ge", 0.125, 0.875, 0.2277], ["Sn", 0.375, 0.625, 0.2277], ["Ge", 0.625, 0.375, 0.2277], ["Sn", 0.875, 0.125, 0.2277], ["Ge", 0.625, 0.875, 0.2277], ["Sn", 0.875, 0.625, 0.2277], ["Ge", 0.0041, 0.2541, 0.1809], ["Ge", 0.2459, 0.9959, 0.1809], ["Ge", 0.0041, 0.7541, 0.1809], ["Ge", 0.2459, 0.4959, 0.1809], ["Ge", 0.5041, 0.2541, 0.1809], ["Ge", 0.7459, 0.9959, 0.1809], ["Ge", 0.5041, 0.7541, 0.1809], ["Ge", 0.7459, 0.4959, 0.1809], ["Ge", 0.125, 0.125, 0.1372], ["Ge", 0.375, 0.375, 0.1372], ["Ge", 0.125, 0.625, 0.1372], ["Ge", 0.375, 0.875, 0.1372], ["Ge", 0.625, 0.125, 0.1372], ["Ge", 0.875, 0.375, 0.1372], ["Ge", 0.625, 0.625, 0.1372], ["Ge", 0.875, 0.875, 0.1372], ["Ge", 0.0035, 0.9885, 0.0925], ["Ge", 0.2536, 0.247, 0.0948], ["Ge", 0.9989, 0.4993, 0.0943], ["Ge", 0.2483, 0.758, 0.0915], ["Ge", 0.503, 0.9961, 0.0906], ["Ge", 0.7497, 0.2513, 0.0899], ["Ge", 0.4994, 0.5061, 0.0945], ["Ge", 0.7511, 0.7485, 0.0918], ["Ge", 0.1433, 0.3905, 0.0569], ["Sn", 0.3682, 0.1222, 0.0409], ["Ge", 0.1161, 0.8608, 0.0419], ["Sn", 0.4074, 0.6639, 0.045], ["Ge", 0.616, 0.381, 0.0502], ["Sn", 0.8811, 0.1093, 0.0401], ["Ge", 0.6122, 0.8534, 0.0474], ["Sn", 0.8816, 0.6203, 0.041], ["Ge", 0.0734, 0.2884, 0.9961], ["Ge", 0.1838, 0.0349, 0.9996], ["Ge", 0.045, 0.6986, 0.9904], ["Ge", 0.2626, 0.5186, 0.014], ["Ge", 0.4563, 0.3066, 0.0045], ["Ge", 0.7435, 0.9571, 0.9992], ["Ge", 0.5413, 0.7351, 0.9765], ["Ge", 0.7272, 0.4998, 0.9991], ["O", 0.8327, 0.0083, 0.9038], ["O", 0.7236, 0.1779, 0.7819], ["O", 0.1301, 0.1062, 0.8528], ["O", 0.6368, 0.2518, 0.5625], ["Ti", 0.0242, 0.691, 0.615], ["Ti", 0.1415, 0.6493, 0.7127], ["O", 0.2649, 0.9863, 0.783], ["O", 0.8762, 0.0842, 0.5093], ["O", 0.6368, 0.9554, 0.8039], ["O", 0.1144, 0.9942, 0.6491], ["O", 0.0469, 0.0573, 0.5692], ["Ti", 0.447, 0.9683, 0.6321], ["O", 0.5594, 0.9218, 0.6612], ["Ti", 0.883, 0.0309, 0.5596], ["O", 0.3772, 0.1961, 0.6713], ["O", 0.669, 0.6042, 0.4633], ["Ti", 0.632, 0.8561, 0.7586], ["O", 0.1801, 0.359, 0.7283], ["O", 0.5317, 0.2771, 0.9572], ["Ti", 0.8871, 0.3094, 0.9262], ["O", 0.498, 0.1156, 0.6123], ["O", 0.1546, 0.5904, 0.9818], ["O", 0.8246, 0.8617, 0.9682], ["O", 0.0557, 0.1529, 0.7711], ["O", 0.8876, 0.9579, 0.6679], ["O", 0.3405, 0.7845, 0.498], ["Ti", 0.4008, 0.2664, 0.8421], ["O", 0.695, 0.7402, 0.7894], ["Ti", 0.613, 0.1003, 0.8159], ["Ti", 0.3972, 0.0241, 0.7407], ["Ti", 0.2571, 0.5073, 0.6343], ["Ti", 0.6812, 0.1668, 0.6081], ["O", 0.6442, 0.7881, 0.5224], ["O", 0.5277, 0.4447, 0.505], ["O", 0.0792, 0.1988, 0.6846], ["Ti", 0.9479, 0.4643, 0.8404], ["O", 0.2502, 0.5497, 0.7742], ["O", 0.8739, 0.125, 0.7247], ["Ti", 0.1745, 0.1768, 0.9092], ["O", 0.1307, 0.5676, 0.6021], ["Ti", 0.2166, 0.6188, 0.8259], ["Ti", 0.9739, 0.0548, 0.8698], ["O", 0.273, 0.5291, 0.5322], ["O", 0.3315, 0.5846, 0.8629], ["O", 0.7399, 0.3467, 0.4878], ["O", 0.7092, 0.9699, 0.7276], ["O", 0.8248, 0.5541, 0.8292], ["O", 0.0806, 0.5465, 0.8376], ["O", 0.5132, 0.354, 0.6476], ["O", 0.7094, 0.0171, 0.5793], ["O", 0.3882, 0.5536, 0.6102], ["O", 0.8965, 0.3449, 0.73], ["O", 0.0509, 0.464, 0.5073], ["Ti", 0.7884, 0.3752, 0.6839], ["Ti", 0.1409, 0.1915, 0.5483], ["O", 0.4079, 0.3403, 0.5705], ["Ti", 0.3978, 0.8932, 0.5329], ["Ti", 0.0261, 0.3758, 0.7027], ["Ti", 0.4717, 0.5115, 0.8635], ["O", 0.895, 0.0858, 0.8229], ["O", 0.7458, 0.3077, 0.6326], ["O", 0.8904, 0.6637, 0.6384], ["Ti", 0.6038, 0.3682, 0.921], ["Ti", 0.9557, 0.7826, 0.5208], ["Ti", 0.9018, 0.317, 0.5984], ["O", 0.7192, 0.8071, 0.6226], ["Ti", 0.0032, 0.0423, 0.6935], ["O", 0.313, 0.2238, 0.8867], ["O", 0.2477, 0.2843, 0.5138], ["O", 0.9278, 0.3138, 0.9819], ["O", 0.8484, 0.8676, 0.5529], ["O", 0.8539, 0.7375, 0.478], ["Ti", 0.731, 0.9224, 0.6695], ["Ti", 0.3663, 0.4106, 0.5196], ["O", 0.3501, 0.4098, 0.9885], ["O", 0.7162, 0.7768, 0.7019], ["O", 0.2584, 0.7881, 0.7243], ["O", 0.741, 0.4289, 0.9496], ["O", 0.1118, 0.745, 0.6653], ["O", 0.4598, 0.1477, 0.8111], ["Ti", 0.7377, 0.6657, 0.6625], ["O", 0.0461, 0.2915, 0.572], ["Ti", 0.6719, 0.8645, 0.5723], ["Ti", 0.3755, 0.2395, 0.6118], ["O", 0.9369, 0.4257, 0.8954], ["O", 0.409, 0.4183, 0.8153], ["Ti", 0.1772, 0.8409, 0.7687], ["O", 0.4158, 0.3677, 0.731], ["Ti", 0.7255, 0.6712, 0.8385], ["O", 0.7926, 0.7567, 0.8811], ["O", 0.2576, 0.2767, 0.8068], ["O", 0.8306, 0.4024, 0.5614], ["Ti", 0.6781, 0.3855, 0.5395], ["Ti", 0.7091, 0.1311, 0.7221], ["Ti", 0.3036, 0.4026, 0.7699], ["O", 0.6389, 0.6215, 0.989], ["O", 0.656, 0.0428, 0.9652], ["O", 0.2669, 0.9619, 0.5482], ["O", 0.0262, 0.9099, 0.5], ["O", 0.7447, 0.2468, 0.9101], ["O", 0.6228, 0.4998, 0.5751], ["O", 0.0719, 0.8287, 0.5865], ["O", 0.851, 0.1628, 0.5938], ["O", 0.7631, 0.522, 0.6888], ["O", 0.7012, 0.095, 0.6634], ["Ti", 0.5321, 0.4977, 0.6194], ["Ti", 0.7065, 0.0911, 0.9146], ["O", 0.1918, 0.0532, 0.944], ["O", 0.004, 0.9058, 0.8803], ["Ti", 0.1182, 0.5717, 0.5367], ["O", 0.6085, 0.0882, 0.872], ["O", 0.3474, 0.9786, 0.6895], ["O", 0.04, 0.5306, 0.7073], ["O", 0.943, 0.3792, 0.6523], ["Ti", 0.5002, 0.2759, 0.6987], ["O", 0.2203, 0.7719, 0.8181], ["O", 0.2612, 0.5685, 0.6843], ["O", 0.0949, 0.9467, 0.7241], ["O", 0.0005, 0.7386, 0.9402], ["O", 0.1566, 0.2871, 0.9503], ["O", 0.5841, 0.6074, 0.8482], ["O", 0.52, 0.4992, 0.9188], ["O", 0.5014, 0.8839, 0.5812], ["O", 0.1029, 0.1419, 0.4921], ["O", 0.2903, 0.8846, 0.6251], ["O", 0.5325, 0.3384, 0.8683], ["Ti", 0.2106, 0.8854, 0.6768], ["O", 0.0742, 0.7248, 0.7577], ["O", 0.5957, 0.6139, 0.6487], ["O", 0.2531, 0.349, 0.6428], ["O", 0.988, 0.1875, 0.9077], ["O", 0.2787, 0.1548, 0.7398], ["O", 0.0575, 0.1348, 0.0105], ["Ti", 0.2303, 0.2396, 0.6943], ["Ti", 0.1902, 0.1298, 0.7945], ["Ti", 0.8997, 0.1968, 0.7825], ["O", 0.2552, 0.1575, 0.5901], ["O", 0.3477, 0.3988, 0.4605], ["O", 0.4802, 0.8903, 0.7518], ["O", 0.932, 0.3268, 0.8127], ["O", 0.4756, 0.9885, 0.5003], ["O", 0.1149, 0.6965, 0.4978], ["Ti", 0.1599, 0.9538, 0.5916], ["O", 0.6239, 0.14, 0.4697], ["Ti", 0.8924, 0.8364, 0.9147], ["O", 0.9776, 0.6534, 0.5568], ["O", 0.6654, 0.2908, 0.7096], ["O", 0.5269, 0.1248, 0.7292]]}, "structure_after_r2scan": {"lattice_angstrom": [[11.592, 0.0, 0.0], [0.0, 11.592, 0.0], [0.0, 0.0, 32.033]], "sites_fractional": [["Ge", 0.9926, 0.0443, 0.4674], ["Ge", 0.236, 0.2873, 0.4534], ["Ge", 0.9473, 0.4192, 0.4661], ["Ge", 0.2237, 0.7605, 0.4601], ["Ge", 0.5217, 0.0339, 0.4493], ["Ge", 0.7078, 0.2509, 0.4468], ["Ge", 0.5345, 0.5162, 0.4541], ["Ge", 0.6917, 0.7542, 0.4707], ["Ge", 0.1001, 0.3919, 0.4057], ["Sn", 0.3568, 0.1349, 0.4091], ["Ge", 0.1134, 0.9008, 0.4128], ["Sn", 0.3609, 0.6212, 0.4167], ["Ge", 0.6147, 0.3854, 0.4007], ["Sn", 0.869, 0.1354, 0.4085], ["Ge", 0.6192, 0.8746, 0.4097], ["Sn", 0.9096, 0.5982, 0.414], ["Ge", 0.0041, 0.2533, 0.3602], ["Ge", 0.2432, 0.9929, 0.3616], ["Ge", 0.0074, 0.7588, 0.3655], ["Ge", 0.2461, 0.4954, 0.3625], ["Ge", 0.4958, 0.2531, 0.3603], ["Ge", 0.7475, 0.9928, 0.3631], ["Ge", 0.4938, 0.7481, 0.3648], ["Ge", 0.7546, 0.5035, 0.3621], ["Ge", 0.125, 0.125, 0.3181], ["Ge", 0.375, 0.375, 0.3181], ["Ge", 0.125, 0.625, 0.3181], ["Ge", 0.375, 0.875, 0.3181], ["Ge", 0.625, 0.125, 0.3181], ["Ge", 0.875, 0.375, 0.3181], ["Ge", 0.625, 0.625, 0.3181], ["Ge", 0.875, 0.875, 0.3181], ["Ge", 0.0041, 0.9959, 0.2744], ["Ge", 0.2459, 0.2541, 0.2744], ["Ge", 0.0041, 0.4959, 0.2744], ["Ge", 0.2459, 0.7541, 0.2744], ["Ge", 0.5041, 0.9959, 0.2744], ["Ge", 0.7459, 0.2541, 0.2744], ["Ge", 0.5041, 0.4959, 0.2744], ["Ge", 0.7459, 0.7541, 0.2744], ["Ge", 0.125, 0.375, 0.2277], ["Sn", 0.375, 0.125, 0.2277], ["Ge", 0.125, 0.875, 0.2277], ["Sn", 0.375, 0.625, 0.2277], ["Ge", 0.625, 0.375, 0.2277], ["Sn", 0.875, 0.125, 0.2277], ["Ge", 0.625, 0.875, 0.2277], ["Sn", 0.875, 0.625, 0.2277], ["Ge", 0.0041, 0.2541, 0.1809], ["Ge", 0.2459, 0.9959, 0.1809], ["Ge", 0.0041, 0.7541, 0.1809], ["Ge", 0.2459, 0.4959, 0.1809], ["Ge", 0.5041, 0.2541, 0.1809], ["Ge", 0.7459, 0.9959, 0.1809], ["Ge", 0.5041, 0.7541, 0.1809], ["Ge", 0.7459, 0.4959, 0.1809], ["Ge", 0.125, 0.125, 0.1372], ["Ge", 0.375, 0.375, 0.1372], ["Ge", 0.125, 0.625, 0.1372], ["Ge", 0.375, 0.875, 0.1372], ["Ge", 0.625, 0.125, 0.1372], ["Ge", 0.875, 0.375, 0.1372], ["Ge", 0.625, 0.625, 0.1372], ["Ge", 0.875, 0.875, 0.1372], ["Ge", 0.0036, 0.9881, 0.0923], ["Ge", 0.2535, 0.2464, 0.0951], ["Ge", 0.9984, 0.4994, 0.0946], ["Ge", 0.2496, 0.7581, 0.0913], ["Ge", 0.5044, 0.9951, 0.0907], ["Ge", 0.748, 0.2548, 0.0899], ["Ge", 0.4985, 0.5061, 0.0945], ["Ge", 0.7524, 0.749, 0.0919], ["Ge", 0.1426, 0.3899, 0.0574], ["Sn", 0.3687, 0.123, 0.0402], ["Ge", 0.1177, 0.8617, 0.0409], ["Sn", 0.4048, 0.6602, 0.0447], ["Ge", 0.6142, 0.384, 0.0488], ["Sn", 0.88, 0.112, 0.0417], ["Ge", 0.6181, 0.8572, 0.0476], ["Sn", 0.8802, 0.6178, 0.0401], ["Ge", 0.0734, 0.2909, 0.9962], ["Ge", 0.1831, 0.0375, 0.0007], ["Ge", 0.045, 0.6978, 0.9909], ["Ge", 0.2601, 0.5165, 0.0139], ["Ge", 0.4547, 0.3077, 0.0047], ["Ge", 0.748, 0.9632, 0.0007], ["Ge", 0.5401, 0.7441, 0.9815], ["Ge", 0.7206, 0.5068, 0.9986], ["O", 0.8258, 0.011, 0.9035], ["O", 0.719, 0.1842, 0.7825], ["O", 0.1241, 0.1124, 0.8534], ["O", 0.6239, 0.259, 0.5667], ["Ti", 0.018, 0.7017, 0.6122], ["Ti", 0.1341, 0.6621, 0.7095], ["O", 0.2569, 0.994, 0.7815], ["O", 0.8639, 0.0871, 0.5055], ["O", 0.6355, 0.9637, 0.8034], ["O", 0.1067, 0.0074, 0.6481], ["O", 0.0369, 0.0635, 0.5652], ["Ti", 0.4353, 0.9658, 0.6305], ["O", 0.5548, 0.9331, 0.6604], ["Ti", 0.8752, 0.0341, 0.555], ["O", 0.3731, 0.2207, 0.6711], ["O", 0.6594, 0.6062, 0.4647], ["Ti", 0.6284, 0.8651, 0.7579], ["O", 0.1753, 0.3705, 0.7298], ["O", 0.5276, 0.2743, 0.9565], ["Ti", 0.882, 0.3146, 0.9272], ["O", 0.4554, 0.1107, 0.6106], ["O", 0.1516, 0.588, 0.9815], ["O", 0.8251, 0.8672, 0.9683], ["O", 0.0524, 0.1575, 0.7714], ["O", 0.8798, 0.9732, 0.6677], ["O", 0.3389, 0.787, 0.4971], ["Ti", 0.3999, 0.2686, 0.8438], ["O", 0.6913, 0.7485, 0.7894], ["Ti", 0.6095, 0.1064, 0.8174], ["Ti", 0.3937, 0.0366, 0.7394], ["Ti", 0.2487, 0.5147, 0.6331], ["Ti", 0.6963, 0.1759, 0.6071], ["O", 0.6378, 0.7993, 0.5201], ["O", 0.5195, 0.447, 0.5054], ["O", 0.0743, 0.21, 0.6855], ["Ti", 0.9527, 0.469, 0.8405], ["O", 0.2561, 0.5574, 0.7764], ["O", 0.8682, 0.1375, 0.7252], ["Ti", 0.1722, 0.1783, 0.9102], ["O", 0.1265, 0.5785, 0.6004], ["Ti", 0.2229, 0.6245, 0.8276], ["Ti", 0.9675, 0.0604, 0.8718], ["O", 0.268, 0.5315, 0.5306], ["O", 0.344, 0.6014, 0.8628], ["O", 0.7287, 0.3396, 0.491], ["O", 0.7018, 0.9824, 0.7269], ["O", 0.8398, 0.5671, 0.8256], ["O", 0.0917, 0.541, 0.8392], ["O", 0.5186, 0.3864, 0.6531], ["O", 0.7039, 0.0258, 0.5769], ["O", 0.3793, 0.5604, 0.6087], ["O", 0.8933, 0.3606, 0.7283], ["O", 0.0478, 0.4733, 0.505], ["Ti", 0.7856, 0.3881, 0.6834], ["Ti", 0.1249, 0.198, 0.5436], ["O", 0.391, 0.3371, 0.5703], ["Ti", 0.3932, 0.8973, 0.5316], ["Ti", 0.0232, 0.3875, 0.7009], ["Ti", 0.4766, 0.5143, 0.8644], ["O", 0.8913, 0.0902, 0.8236], ["O", 0.7491, 0.3153, 0.6326], ["O", 0.8845, 0.6757, 0.6364], ["Ti", 0.602, 0.3663, 0.9218], ["Ti", 0.9476, 0.7881, 0.5183], ["Ti", 0.8975, 0.3321, 0.5964], ["O", 0.7166, 0.8228, 0.622], ["Ti", 0.997, 0.0535, 0.6929], ["O", 0.3124, 0.223, 0.8874], ["O", 0.239, 0.2841, 0.5114], ["O", 0.9277, 0.318, 0.9819], ["O", 0.8398, 0.8712, 0.5512], ["O", 0.8467, 0.7441, 0.4773], ["Ti", 0.7208, 0.9356, 0.6687], ["Ti", 0.3582, 0.4104, 0.519], ["O", 0.3484, 0.4082, 0.9877], ["O", 0.7124, 0.7894, 0.7019], ["O", 0.2523, 0.7969, 0.723], ["O", 0.7382, 0.4276, 0.9502], ["O", 0.1036, 0.7581, 0.6637], ["O", 0.4571, 0.1524, 0.8102], ["Ti", 0.7329, 0.682, 0.6613], ["O", 0.0348, 0.3027, 0.5675], ["Ti", 0.6666, 0.8726, 0.5704], ["Ti", 0.3492, 0.2371, 0.61], ["O", 0.9301, 0.4299, 0.8949], ["O", 0.402, 0.4214, 0.8192], ["Ti", 0.1699, 0.8464, 0.7675], ["O", 0.4158, 0.3818, 0.7344], ["Ti", 0.7321, 0.6757, 0.837], ["O", 0.794, 0.7614, 0.88], ["O", 0.2541, 0.2807, 0.8084], ["O", 0.8195, 0.416, 0.5615], ["Ti", 0.6649, 0.3902, 0.54], ["Ti", 0.7029, 0.1442, 0.7229], ["Ti", 0.3003, 0.408, 0.7721], ["O", 0.645, 0.6302, 0.982], ["O", 0.6542, 0.0429, 0.9664], ["O", 0.2604, 0.9646, 0.5472], ["O", 0.0148, 0.9181, 0.4989], ["O", 0.7428, 0.246, 0.9105], ["O", 0.6126, 0.5062, 0.5762], ["O", 0.064, 0.8409, 0.5859], ["O", 0.8511, 0.1728, 0.5903], ["O", 0.7524, 0.5338, 0.6853], ["O", 0.6933, 0.1077, 0.6621], ["Ti", 0.5265, 0.5199, 0.6211], ["Ti", 0.6999, 0.0918, 0.9158], ["O", 0.1906, 0.0559, 0.9448], ["O", 0.0036, 0.9135, 0.8835], ["Ti", 0.115, 0.5803, 0.5344], ["O", 0.6003, 0.089, 0.8732], ["O", 0.3381, 0.9914, 0.6887], ["O", 0.0343, 0.5425, 0.7042], ["O", 0.9416, 0.3924, 0.6504], ["Ti", 0.4971, 0.2951, 0.699], ["O", 0.2133, 0.776, 0.8166], ["O", 0.2546, 0.5789, 0.6829], ["O", 0.0872, 0.9549, 0.7229], ["O", 0.9973, 0.7371, 0.9405], ["O", 0.1538, 0.2914, 0.9495], ["O", 0.5985, 0.5968, 0.848], ["O", 0.5158, 0.4964, 0.9197], ["O", 0.4959, 0.8845, 0.5801], ["O", 0.0908, 0.147, 0.4881], ["O", 0.2793, 0.8907, 0.6247], ["O", 0.5368, 0.3373, 0.8678], ["Ti", 0.2009, 0.8975, 0.676], ["O", 0.0652, 0.7347, 0.7551], ["O", 0.5875, 0.6446, 0.6466], ["O", 0.2356, 0.3569, 0.6423], ["O", 0.9832, 0.1906, 0.9091], ["O", 0.2779, 0.1673, 0.7407], ["O", 0.0584, 0.1376, 0.0099], ["Ti", 0.2254, 0.2512, 0.696], ["Ti", 0.1857, 0.1349, 0.7964], ["Ti", 0.8972, 0.2007, 0.7834], ["O", 0.2283, 0.1584, 0.5885], ["O", 0.3458, 0.3967, 0.4601], ["O", 0.4774, 0.9032, 0.7506], ["O", 0.9314, 0.3328, 0.8122], ["O", 0.4682, 0.9942, 0.4993], ["O", 0.1125, 0.7048, 0.4959], ["Ti", 0.1526, 0.9678, 0.5899], ["O", 0.6193, 0.1394, 0.4673], ["Ti", 0.8921, 0.8376, 0.916], ["O", 0.9738, 0.6613, 0.5552], ["O", 0.6649, 0.302, 0.7102], ["O", 0.5217, 0.1381, 0.7273]]}, "definitions": "The barrier for holes is the channel's valence edge less the insulator's, and that for electrons is the insulator's conduction edge less the channel's. By our own rule, the glass's valence edge passes over one filled level for every 20 anions, which in oxides usually puts it 0.2 to 0.7 eV under the highest, and with nitrogen can put it further. Its conduction edge passes over up to as many empty levels that are spread over fewer than ten atoms.", "notes_on_the_results": {"caveats": ["The channel has next to no gap in this calculation, and any that the real one has would lower the barrier for electrons."]}, "run_times": ["r²SCAN and HSE06 on the channel's crystal in our DFT code (8 atoms): 55 s on 16 vCPUs (Intel Xeon).", "melt, quench and vibrations of the glass with PET-MAD, 6 runs (105 atoms): 1,273 to 3,228 s each on 4 vCPUs (AMD EPYC, Intel Xeon).", "r²SCAN relaxation of the glass in our DFT code, 6 runs (105 atoms): 143 to 1,404 s each on 16 vCPUs (AMD EPYC, Intel Xeon).", "levels of the glass in our DFT code, once with HSE06 and twice with dielectric-dependent PBE0, 6 runs (105 atoms): 282 to 732 s each on 16 vCPUs (AMD EPYC).", "melt and quench of the insulator on the channel with PET-MAD, 10 runs (236 atoms): 845 to 1,771 s each on 16 vCPUs (AMD EPYC, Intel Xeon).", "r²SCAN relaxation of the stack in our DFT code, 10 runs (236 atoms): 274 to 532 s each on 16 vCPUs (AMD EPYC, Intel Xeon)."]}